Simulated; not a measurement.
{"film": "amorphous In–Ga oxide (In:Ga = 3:1)", "defect": "an oxygen vacancy", "method": "Plane-wave PAW DFT in VASP 6.6.1, with the potentials In_d, Ga_d_GW, Zn, O and H, at 450 eV, in a periodic amorphous cell of about 72 metal atoms, made self-consistent at the one k-point (¼, ¼, ¼). Each run begins with a rough one in PBEsol, which in a charged cell gives a BRMIX warning, as it starts from neutral atoms. Every run is a single point at a structure that r²SCAN relaxed in our DFT code, in a cell that a learned potential had quenched. A defect's structure is a minimum from a search about one site. It needn't be the lowest there, nor its charge the stable one. The cell has one defect for about 100 O, and a uniform background cancels any charge. Its O are matched to the perfect film's by the least movement, which also names any vacant site, and a distance from the defect is from the nearest of that site and its H. r²SCAN and LAK are meta-GGAs, and HSE06 is a screened hybrid. A shift is a core electron's binding energy, as XPS sees it, less its element's mean in the perfect cell. An initial-state shift has no hole, and is that of the depth of r²SCAN's 1s level, for the metals too. A shift with the hole comes from the cost in total energy of taking an electron from one atom's O 1s, In 3d, Ga 2p or Zn 2p shell and out of the cell, while the valence electrons relax, without spin, and the atoms and the other core electrons are held. That cost less the 1s level's depth is set against its mean over eight O, or two atoms of that metal, drawn at random from the perfect cell, and the difference is added to the initial-state shift. A defect's cell is aligned with the perfect one on the levels of the half of the atoms that lie furthest from the defect. The atoms described are any hydroxyl's O, the nearest metal to any H on metal and, where electrons are trapped, the nearby metal or pair of metals whose spheres gain most s electrons in r²SCAN. Beside an H, those must also match the metals that hold the electrons in our DFT code. If that leaves no O or no metal, the most changed one is added, which is that within 4 Å whose 1s level the defect moves most, up or down. In, Ga and Zn count as bonded to O within 2.65, 2.35 and 2.5 Å, and to H within 2.45, 2.2 and 2.25, and H to O within 1.3.", "film's_making": "The film is modelled by 8 cubic, periodic and stoichiometric cells of 180 atoms, with no surface and no hydrogen of their own. A learned potential cooled each from a melt, at 10 K/ps from 1,900 to 700 K, at no pressure. r²SCAN relaxed the cells to zero pressure, though a cube keeps a shear stress of about 1 GPa, and aged them: it put a vacancy (neutral, and +2) or a proton at each O, or a hydride beside each metal atom, relaxed, undid that and relaxed again, and kept any form that was over 0.04 eV lower with no O–O or metal–metal bond. A wider search can still find lower ones. A sputtered or ALD film isn't made so, and its structure may differ.", "known_errors": "An initial-state shift can have the wrong sign beside a defect: in our first 450 or so defects, r²SCAN's hole added 0.4 to 1.0 eV at a hydroxyl, and took 0.3 to 1.0 eV from a metal with trapped electrons, 0.2 ± 0.1 from a hydride's metal and 0.1 ± 0.2 from an O beside a vacancy. Beside a charged defect that was alone, with no free carriers, the shifts would be roughly 0.2 eV higher for each positive charge and lower for each negative one, which can be 100% of them, and that isn't added. The few drawn atoms leave the zero of the shifts with a hole unsure by about 0.04 eV, or 8% of a shift of 0.5 eV. In five defects' cells, a cutoff of 600 eV or four k-points moved r²SCAN's shifts by at most 0.01 eV, or 2% of their mean size. Between gases, such shifts were within about 5% of those of PySCF with all electrons, though each metal had only two or three gases. No larger cell was tried, and no second code has repeated a film.", "lab_check": "Against hydroxyls' measured O 1s shifts in eight crystalline hydroxides and oxyhydroxides, r²SCAN's were 14% (0.16 eV) off on average, mostly too small, which passes our bar of 25%. LAK's and HSE06's were 12% off. In amorphous InGaZnO₄, ZnGa₂O₄ and ZnAl₂O₄, seven separations of O 1s from a metal's line, less the same in that metal's own oxide, were 92% (0.23 eV) off in r²SCAN, which misses that bar, though the sources themselves scatter by 0.1 to 0.3 eV. The shifts of metal–metal bonds in GaSe and InSe had the right sign and were 33% too small, but are too few for a test. No shift at a vacancy or a hydride was checked.", "series": "XPS shifts: oxygen vacancies in amorphous In–Ga oxide (In:Ga = 3:1)", "cell": {"name": "cell 7, site 149", "atoms_with_no_defect": "In54 Ga18 O108", "side_Å": 13.26, "film's_density_g/cm³": 6.51}, "charge": "0", "metals_about_the_vacant_site_in_the_perfect_film": "In2Ga2", "atoms_within_4_Å_of_the_defect_or_described_below,_by_their_numbers_in_this_cell,_xyz_in_Å": "the vacant site: 0.00 0.00 0.00; Ga 67: -0.96 -1.40 0.18; O 85: 1.02 0.75 -1.66; In 0: -0.24 1.55 1.62; Ga 62: 2.18 0.85 -0.22; In 43: -1.12 1.37 -1.76; O 140: 2.26 -0.71 0.95; O 127: -0.62 2.54 -0.12; O 90: -0.17 -2.69 -0.88; O 88: -2.31 0.72 1.80; O 96: 0.23 0.11 3.08; O 148: 2.02 2.13 1.21; O 115: -2.82 -1.52 -0.14; O 118: -1.28 -2.38 1.80; O 100: -1.92 -0.29 -2.70; Ga 71: 1.88 -0.79 2.79; O 159: 2.55 -1.78 -1.77; In 38: -1.84 -0.86 3.20; In 3: 1.76 -0.20 -3.37; O 102: -3.23 1.82 -1.10; In 23: 1.74 -3.43 -0.44; Ga 65: -3.64 1.36 0.65; Ga 63: -3.14 -1.50 -1.96", "about_this_form": ["This form is a minimum in r²SCAN, but not in HSE06. Relaxing it in HSE06 in our DFT code led to another structure, with a move of 0.6 Å and a formation energy about 0.1 eV lower. All values here, HSE06's included, are at r²SCAN's structure.", "In r²SCAN this form's highest filled level lies over the conduction edge or within 0.3 eV of it, so in a larger cell the band may take its electrons.", "In 0 gains under 0.2 e of Bader charge in our DFT code's r²SCAN, or a tenth of the two trapped electrons, so it isn't counted as sharing them."], "atoms": [{"line": "O 1s of atom 148", "is": "the most changed O within 4 Å", "neighbours_(and_how_many_O_each_metal_has)": "Ga at 1.93 Å (4 O), In at 2.20 Å (5 O), In at 2.37 Å (5 O), In at 2.42 Å (6 O)", "from_the_defect_Å": 3.18, "in_the_perfect_film": "In at 2.10 Å (5 O), In at 2.15 Å (6 O), In at 2.17 Å (6 O)", "moved_from_there_Å": 0.33, "initial-state_shift_in_r²SCAN_eV": 1.01, "of_which_the_change_from_the_perfect_film_eV": 0.95, "shift_with_the_hole_eV": {"r²SCAN": 0.62, "LAK": 0.64, "HSE06": 0.61}}, {"line": "Ga 2p of atom 67", "is": "a metal with a share of the trapped electrons", "neighbours": "O at 1.85, 1.90 and 1.92 Å; nearest metal Ga at 3.06 Å", "from_the_defect_Å": 1.7, "in_the_perfect_film": "O at 1.81, 1.84, 1.85 and 1.86 Å; nearest metal Ga at 3.05 Å", "moved_from_there_Å": 0.17, "s_electrons_gained_in_r²SCAN": 0.11, "initial-state_shift_in_r²SCAN_eV": -0.04, "of_which_the_change_from_the_perfect_film_eV": 0.08, "shift_with_the_hole_eV": {"r²SCAN": -1.22, "LAK": -1.33, "HSE06": -1.39}}, {"line": "In 3d of atom 0", "is": "a metal that gains s electrons but holds little of the trapped ones", "neighbours": "O at 2.04, 2.10, 2.12, 2.24 and 2.37 Å; nearest metal Ga at 3.12 Å", "from_the_defect_Å": 2.25, "in_the_perfect_film": "O at 2.09, 2.14, 2.17, 2.19, 2.24 and 2.32 Å; nearest metal In at 3.33 Å", "moved_from_there_Å": 0.23, "s_electrons_gained_in_r²SCAN": 0.06, "initial-state_shift_in_r²SCAN_eV": 0.31, "of_which_the_change_from_the_perfect_film_eV": 0.54, "shift_with_the_hole_eV": {"r²SCAN": -0.2, "LAK": -0.21, "HSE06": -0.31}}], "other_atoms_within_4_Å": {"columns": "the atom (and its neighbours), its distance from the defect in Å, its initial-state shift in r²SCAN, and the change in that from the perfect film, in eV", "rows": ["O 85 (In2Ga) 2.08 0.18 0.49", "Ga 62 (4 O, was 5 O) 2.35 0.51 0.25", "In 43 (5 O, was 6 O) 2.50 0.08 0.17", "O 140 (InGa2) 2.56 0.51 0.36", "O 127 (In3) 2.62 0.05 0.33", "O 90 (In2Ga) 2.84 -0.09 0.01", "O 88 (In3Ga) 3.01 0.15 0.18", "O 96 (In3Ga) 3.09 0.60 0.24", "O 115 (InGa2) 3.21 -0.09 -0.19", "O 118 (In3Ga) 3.24 0.14 -0.08", "O 100 (In2Ga) 3.33 -0.05 0.08", "Ga 71 (4 O) 3.45 0.43 0.16", "O 159 (In3Ga, was In2Ga2) 3.57 -0.06 -0.31", "In 38 (6 O) 3.79 -0.34 0.05", "In 3 (5 O, was 4 O) 3.80 0.47 0.22", "O 102 (In2Ga) 3.87 0.10 0.17", "In 23 (6 O) 3.88 0.14 0.09", "Ga 65 (4 O) 3.94 0.15 0.23", "Ga 63 (4 O) 3.99 -0.34 -0.04"]}, "initial-state_shifts_in_r²SCAN_of_the_cell's_107_O": {"mean_change_from_the_perfect_film_of_the_12_within_4_Å_eV": 0.19, "greatest_eV": {"here": 1.01, "at_the_same_sites_in_the_perfect_film": 0.94}, "number_over_+0.8_eV": {"here": 2, "at_the_same_sites_in_the_perfect_film": 2}}, "mean_seconds_for_one_hole_on_16_vCPUs,_with_the_last_two_starting_from_r²SCAN's_orbitals": {"the start in PBEsol": 244, "r²SCAN": 361, "LAK": 602, "HSE06": 2941}, "run_times": ["r²SCAN ground state, with core levels and field gradients, in VASP, 2 runs (179 to 180 atoms): 607 to 654 s each on 16 vCPUs (Intel Xeon).", "single points with a core hole in r²SCAN, then LAK, then HSE06, in VASP, 3 runs (179 atoms): 3,042 to 6,149 s each on 16 vCPUs (AMD EPYC, Intel Xeon).", "LAK ground state, with core levels and field gradients, in VASP (179 atoms): 885 s on 16 vCPUs (AMD EPYC).", "HSE06 ground state, with core levels and field gradients, in VASP (179 atoms): 2,891 s on 16 vCPUs (Intel Xeon)."]}